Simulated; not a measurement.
{"formula": "Sr6Ag2N", "space_group": "P2_1/c", "property": "electric field gradients and quadrupole couplings", "method": {"name": "r²SCAN", "program": "dft", "known_error": "In our tests on 74 crystals, 83 quadrupole couplings of various elements lay typically 10% from the measured ones, and within 25% four times in five, though small ones can be far off."}, "notes": ["The gradients are for atoms at rest. Vzz is the tensor's principal value of largest size. A coupling is the size of eQVzz/h, for the isotope's tabulated quadrupole moment Q (Stone, IAEA, INDC(NDS)-0833, 2021). A site's number counts its element's sites in the structure's order."], "caution": "Some of these results are doubtful; see the notes after them.", "values": {"sites": {"Sr1": {"Vzz_1e21_V_per_m2": -7.8, "asymmetry": 0.47, "isotope": "87Sr", "quadrupole_coupling_size_MHz": 57.5, "highest_NQR_line_MHz": 9.41}, "Sr2": {"Vzz_1e21_V_per_m2": -8.42, "asymmetry": 0.57, "isotope": "87Sr", "quadrupole_coupling_size_MHz": 62.1, "highest_NQR_line_MHz": 10.1}, "Sr3": {"Vzz_1e21_V_per_m2": -7.68, "asymmetry": 0.49, "isotope": "87Sr", "quadrupole_coupling_size_MHz": 56.6, "highest_NQR_line_MHz": 9.24}, "Ag": {"Vzz_1e21_V_per_m2": 4.51, "asymmetry": 0.34}, "N": {"Vzz_1e21_V_per_m2": 0.61, "asymmetry": 0.92, "Vzz_axis": "towards a neighbouring Sr", "isotope": "14N", "quadrupole_coupling_size_MHz": 0.302, "highest_NQR_line_MHz": 0.295}}}, "structure": {"cell": {"a": 7.396, "b": 8.127, "c": 12.736, "beta": 124.2}, "sites": [["Sr", "4e", 0.1232, 0.0286, 0.2341], ["Sr", "4e", 0.2102, 0.7142, 0.0545], ["Sr", "4e", 0.3471, 0.1632, 0.0527], ["Ag", "4e", 0.2871, 0.0961, 0.7507], ["N", "2a", 0, 0, 0]], "relaxed_in": "r²SCAN", "starting_structure": "a calculated one from the Alexandria database"}, "ground_state": {"method": "r²SCAN", "program": "dft", "energy_above_hull_meV_per_atom": 11, "magnetic_order": "none"}, "notes_on_the_results": {"notes": ["By Löwdin's projections, N's p orbital along the axis of Vzz holds 1.41 electrons, and the two across it 1.43 each on average. These counts move charge from anions to cations, so they compare only between sites with like neighbours, and to about 0.03 electron. In our tests an imbalance of under 0.2 electron followed the gradient poorly.", "At Sr1, Sr2, Sr3 and Ag, a coarser mesh of k-points may change the gradient by up to a quarter, or by 0.04 × 10²¹ V/m² where it is small.", "Where the asymmetry is near 1, Vzz's sign and axis say little."]}, "run_times": {"this_property": ["r²SCAN single point with electric field gradients, 2 runs (18 atoms): 22 s (150 k-points) and 34 s (288 k-points) on 16 vCPUs (AMD EPYC).", "r²SCAN single point (18 atoms, 150 k-points): 33 s on 16 vCPUs (AMD EPYC).", "Together these used 24 vCPU-minutes."]}}